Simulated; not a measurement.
{"formula": "BaGe3", "space_group": "P6_3/mmc", "property": "surface energy and work function", "of": {"face": "(1 0 -1 1)", "termination": "2 Ge, with Ba at 1.13 Å beneath it as cut"}, "method": {"name": "r²SCAN on a slab", "program": "dft", "known_error": "In our r²SCAN tests, work functions were 0.2 eV too low on average and up to 0.7 (37 faces of 16 crystals), and five elements' mean surface energies within 21% of measurement; compounds' are untested."}, "notes": ["The surface stress is rough: in our test on one face of a metal, it went from 0.8 to 1.9 N/m with the mesh and the thickness.", "The slab is bare and stoichiometric. A learned potential (PET-OMat) chose its cut and starting positions, from which r²SCAN relaxed it. A reconstruction may have been missed, and no other thickness was tried."], "caution": "The crystal's structure or ground state is in some doubt; see the notes after the results.", "values": {"surface_energy_J_per_m2": 0.4, "work_function_eV": 3.57, "tensile_surface_stress_averaged_over_directions_N_per_m": 0.7, "outer_atoms_move_out_from_slab_middle_A": {"Ge": -0.1}}, "structure": {"cell": {"a": 6.849, "c": 5.131}, "sites": [["Ba", "2c", "1/3", "2/3", 0.25], ["Ge", "6h", 0.8746, 0.7492, 0.25]], "relaxed_in": "r²SCAN", "starting_structure": "a calculated one from the Materials Project", "slab": {"atoms": 24, "thickness_A": 11.6, "surface_cell": {"a": 6.85, "b": 8.56, "gamma": 66.4}}}, "ground_state": {"method": "r²SCAN", "program": "dft", "energy_above_hull_meV_per_atom": 83, "magnetic_order": "none"}, "notes_on_the_results": {"notes": ["The cut breaks 18.6 Ba–Ge (3.46 to 3.56 Å) bonds per nm², besides 11.2 Ge–Ge (2.97 Å) contacts, for the two new faces together.", "The remaining notes are on the crystal's structure and ground state.", "Learned potentials relaxed some other structures of this formula and put them higher, and DFT didn't calculate them, so one may still be lower."]}, "run_times": {"this_property": ["The learned potential PET-OMat, first guess at the structure, which DFT may not use (8 atoms): 9 s on 4 vCPUs (AMD EPYC).", "The learned potential PET-OMat, screening and relaxations of candidate slabs, 3 runs (at most 112 atoms): from 22 s (1 face) to 4.5 min (12 faces) on 16 vCPUs (AMD EPYC), summing to 5.3 min.", "r²SCAN relaxation in a fixed cell, 3 runs (24 atoms, cell with vacuum): from 23 s to 43 s (both of those: 36 k-points, 7 steps) on 16 vCPUs (AMD EPYC), summing to 1.7 min.", "r²SCAN single point, 3 runs (24 atoms, cell with vacuum): from 17 s (64 k-points) to 36 s (88 k-points) on 16 vCPUs (AMD EPYC), summing to 84 s.", "r²SCAN single point, 3 runs (8 atoms): from 18 s (832 k-points) to 67 s (1,088 k-points) on 4 vCPUs (AMD EPYC), summing to 2.3 min.", "Together these used 2.4 vCPU-hours.", "These runs were for 3 cuts of its faces together."]}}